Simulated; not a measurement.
{"formula": "K2ThSnTe4", "space_group": "P2/m", "property": "spin–orbit splittings at the band edges", "method": {"name": "r²SCAN with spin–orbit coupling", "program": "dft", "known_error": "In our tests on 11 semiconductors with no atom heavier than tellurium, r²SCAN's split-off energies were typically 5% under the measured ones (in Carrier and Wei, arXiv:cond-mat/0403409), while its gaps are usually too narrow, and its spin splittings have had only one test against measurement (Sakano et al., arXiv:1205.3005)."}, "notes": ["The bands, and so the gap, were made self-consistent with spin–orbit coupling, with no atom moved.", "The crystal has an inversion, which with time reversal keeps every level twofold, so no band's spins are split.", "Coordinates of k are in the reciprocal axes of the conventional cell.", "The remaining notes are on the crystal's structure and ground state.", "Without spin–orbit coupling, a narrow gap in r²SCAN+rVV10 of a compound of Sb, Te, Hg or Tl can be too wide as well as too narrow."], "values": {"r²SCAN_gap_without_the_coupling_eV": 1.14, "r²SCAN_gap_with_the_coupling_eV": 1.09, "valence_top_at": "zone-boundary point k = (0.5, 0, 0)", "conduction_bottom_at": "Γ", "valence_spin_splitting_meV": 0, "valence_spin_splitting_coefficient_α_eV_Å": 0, "conduction_spin_splitting_meV": 0, "conduction_spin_splitting_coefficient_α_eV_Å": 0}, "structure": {"cell": {"a": 8.037, "b": 4.601, "c": 8.405, "beta": 107.85}, "sites": [["K", "1a", 0, 0, 0], ["K", "1e", 0.5, 0.5, 0], ["Th", "1f", 0, 0.5, 0.5], ["Sn", "1g", 0.5, 0, 0.5], ["Te", "2m", 0.2347, 0, 0.7147], ["Te", "2n", 0.2542, 0.5, 0.2864]], "relaxed_in": "r²SCAN+rVV10", "starting_structure": "a calculated one from the Alexandria database"}, "ground_state": {"method": "r²SCAN+rVV10", "program": "dft", "energy_above_hull_meV_per_atom": 12, "magnetic_order": "none"}, "notes_on_the_results": {"notes": ["Without the coupling, neither edge is a threefold level that lies clear of the other bands, so no split-off energy is given."]}, "run_times": {"this_property": ["r²SCAN single point, 2 runs (8 atoms): 5 s (32 k-points) and 21 s (140 k-points) on 4 vCPUs.", "r²SCAN single point with band energies (8 atoms, 32 k-points, bands at 93 k-points): 10 s on 16 vCPUs (Intel Xeon).", "r²SCAN single point with band energies, 2 runs (8 atoms, 32 k-points): 11 s (bands at 40 k-points) and 21 s (bands at 15 k-points) on 4 vCPUs.", "r²SCAN+SOC single point with band energies (8 atoms, 32 k-points, with a search for the band edges over many further k-points): 14 s on 16 vCPUs (Intel Xeon).", "Together these used 10 vCPU-minutes."]}}